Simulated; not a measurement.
{"formula": "Zn2GaF8", "space_group": "P-1", "property": "relaxed structure and formation energy", "method": {"name": "r²SCAN+rVV10", "program": "dft", "known_error": "On layered crystals in our tests, it missed measured formation enthalpies by 0.08 eV per atom and volumes by 1.9% on average; but in 131 F-rich crystals, r²SCAN+rVV10, mostly without a U, made every volume smaller than the measured one, by 6% on average. Its competing phases and elements may have used any of our builds. Put on one zero, their energies agreed within 0.13 meV per atom in nine of ten, but about one magnetic run in fifty ended in another state."}, "notes": ["The hull is built from a list of measured and predicted phases of these elements, in the same method. Most of those were relaxed by a learned potential and then loosely by DFT, which in a few left the potential's cell as it was.", "The states at the Fermi level are averaged over about 0.1 eV.", "A label such as F1 counts that element's sites, in the structure's order.", "The formation energy is relative to hcp Zn, α-Ga and F₂ molecules.", "Our list of phases has no other structure of this formula, so none was compared.", "Without a U, r²SCAN+rVV10 can turn an insulating oxide or halide with moments into a metal.", "r²SCAN+rVV10 can give a metal moments that are too large, or that the real one lacks, and can choose the wrong order."], "caution": "Some of these results are doubtful; see the notes after them.", "values": {"formation_energy_eV_per_atom": -2.394, "energy_above_hull_meV_per_atom": 113, "cohesive_energy_eV_per_atom": 3.62, "band_gap_eV": 0.0, "states_at_fermi_level_per_eV_per_atom": 0.41, "unenhanced_sommerfeld_coefficient_mJ_per_K2_per_mol_of_atoms": 0.97, "density_g_per_cm3": 4.58, "volume_Å3_per_atom": 11.63, "magnetic_order": "ferromagnetic", "kind_of_order_is_decided_in_this_method": false, "net_moment_μB_per_formula_unit": 1.0, "dimensions_of_bonding": 2, "is_polar": false, "nearest_neighbours_Å": {"Ga–F": 1.86, "Zn–F": 1.87}, "neighbours": {"Zn": "6 F at 1.87 to 2.12 Å [ZnF₆ octahedron, uneven bonds, angles 77 to 103°]", "Ga": "6 F (2 at 1.86 and 4 at 1.93 Å) [GaF₆ octahedron, angles 78 to 102°]", "F1": "1 Ga at 1.86 Å and 1 Zn at 1.91 Å (Ga–F–Zn 176°)", "F2": "2 Zn at 1.87 and 1.96 Å (103° apart)", "F3": "3 Zn (1 at 1.96, 1 at 2.08 and 1 at 2.12 Å)", "F4": "2 Ga at 1.93 Å (102° apart)"}, "shortest_distances_of_other_pairs_Å": {"Zn–Zn": 2.99, "Ga–Ga": 2.99, "Zn–Ga": 3.76}, "lowest_mixture_of_other_formulas": [{"formula": "ZnF2", "space_group": "P4_2/mnm", "share_of_atoms": 0.545, "formation_energy_eV_per_atom": -2.619, "structure_is_from": "the Materials Project"}, {"formula": "GaF3", "space_group": "R-3c", "share_of_atoms": 0.364, "formation_energy_eV_per_atom": -2.944, "structure_is_from": "the Materials Project"}, {"formula": "F2", "space_group": "Cmce", "share_of_atoms": 0.091, "formation_energy_eV_per_atom": -0.092, "structure_is_from": "the Materials Project"}], "energy_above_that_mixture_meV_per_atom": 113}, "structure": {"cell": {"a": 2.99, "b": 4.735, "c": 9.574, "alpha": 99.72, "beta": 90.89, "gamma": 106.35}, "sites": [["Zn", "2i", 0.2761, 0.5217, 0.3532], ["Ga", "1a", 0, 0, 0], ["F", "2i", 0.1162, 0.2489, 0.1769], ["F", "2i", 0.101, 0.2395, 0.6825], ["F", "2i", 0.3578, 0.7062, 0.5679], ["F", "2i", 0.405, 0.7826, 0.0579]], "relaxed_in": "r²SCAN+rVV10", "before_relaxation": {"source": "a calculated one from the Alexandria database", "space_group": "P-1", "cell": {"a": 3.046, "b": 5.559, "c": 9.502, "alpha": 98.52, "beta": 90.22, "gamma": 105.1}, "sites": [["Zn", "2i", 0.2185, 0.4377, 0.343], ["Ga", "1a", 0, 0, 0], ["F", "2i", 0.0652, 0.1304, 0.1969], ["F", "2i", 0.2005, 0.3908, 0.7291], ["F", "2i", 0.3449, 0.6974, 0.5453], ["F", "2i", 0.3965, 0.782, 0.0286]]}}, "notes_on_the_results": {"notes": ["DFT reaches this structure both by itself and after a learned potential has taken the relaxation's first steps. No distortion of lower symmetry was looked for, except any that an order of spins or orbitals brings, so the crystal may be unstable against one.", "The crystal's relaxation moved far from the starting structure.", "Through its 6 F, Zn shares edges with 4 Zn, and a corner with 1 Ga. Through its 6 F, Ga shares edges with 2 Ga, and corners with 2 Zn.", "The strongest bonds, judged by their lengths, form layers, and the shortest contact between those is F–F at 2.80 Å.", "The magnetic order is undecided, since the lowest states are too close to rank with confidence.", "Its Fermi level lies about 0.3 eV below a gap of about 5.5 eV, with 1 hole between them for every 11 atoms."]}, "run_times": {"relaxation_and_ground_state": ["The learned potential PET-MAD, first guess at the structure, which DFT may not use (11 atoms): 18 s on 4 vCPUs (AMD EPYC).", "r²SCAN+rVV10 single point, 33 runs: from 6 s (11 atoms, 64 k-points, spin-polarised) to 28 s (44 atoms, 63 k-points, spin-polarised, light settings) on 16 vCPUs (AMD EPYC), summing to 6.6 min.", "r²SCAN+rVV10 relaxation, 5 runs (spin-polarised): from 11 s (11 atoms, 140 k-points, 2 steps) to 56 s (22 atoms, 400 k-points, 3 steps) on 16 vCPUs (AMD EPYC), summing to 2.9 min.", "r²SCAN+rVV10 single point with band energies, 3 runs (11 atoms, 800 k-points, spin-polarised): from 22 s (bands at 44 k-points) to 35 s (bands at 479 k-points) on 16 vCPUs (AMD EPYC), summing to 89 s.", "Together these used 3.0 vCPU-hours."]}}